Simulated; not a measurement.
{"series": "dissociative adsorption, as the reaction changes (crystal: InP; face: (111)A-2×2; cover of the other sites: none; at two bonded surface atoms (bare In and bare P))", "what_changes": "the reaction", "about": "These values are gathered from the members' own records, and the series may have further members that aren't given here. A pair of members is compared in the methods that have both. The methods disagree on it if two put it in opposite orders, each by more than any stated margin, and it's otherwise too close to tell if one is within that margin. Signs are counted likewise. A percentage is null where the mean size is within the margin. Agreement between methods doesn't show that they're right.", "quantities": [{"quantity": "the barrier from the lowest earlier minimum on the surface to the saddle, in eV", "methods_and_checks": ["Plane-wave PAW DFT on slabs in the DFT code, with no zero-point terms. A learned potential proposed the structures, r²SCAN+rVV10 converged them, and any other method is a single point on those. This sort of step missed our check against measurements. Against 3 measured activation energies of hydrides' and HCl's sticking on Si(001) and Ge(001), with zero-point terms added and the lowest of our mechanisms for each, r²SCAN+rVV10 was off by 0.33 eV on average (98% of their mean size), and too low in each. On the same structures the error was 0.26 eV (77%) in HSE06-D3(BJ), 0.21 eV (62%) in rev-vdW-DF2, 0.19 eV (57%) in RPBE. An apparent activation energy of sticking is only a rough measure of the saddle's energy from the gas. RPBE has no dispersion term, so can put a state that dispersion binds, as it does a large adsorbed molecule, far too high. The methods' agreement is therefore also counted without it."], "members": [{"member": "Al(CH₃)₃(g) → Al(CH₃)₂* + CH₃*", "note": "Its value was withheld."}, {"member": "AsH₂C(CH₃)₃(g) → AsHC(CH₃)₃* + H*", "r²SCAN+rVV10": 0.91, "HSE06-D3(BJ)": 0.97, "rev-vdW-DF2": 0.89, "RPBE": 0.9, "ωB97M-V": 1.27}, {"member": "AsH₃(g) → AsH₂* + H*", "r²SCAN+rVV10": 0.85, "HSE06-D3(BJ)": 0.88, "rev-vdW-DF2": 0.84, "RPBE": 0.91, "ωB97M-V": 1.19}, {"member": "CBr₄(g) → CBr₃* + Br*", "note": "Its own record lists a doubt.", "r²SCAN+rVV10": 0.29, "HSE06-D3(BJ)": 0.62, "rev-vdW-DF2": 0.26, "RPBE": 0.28}, {"member": "CCl₄(g) → CCl₃* + Cl*", "note": "Its own record lists a doubt. One of its states has partly filled levels, and so no true spin state.", "r²SCAN+rVV10": 0.48, "HSE06-D3(BJ)": 0.83, "rev-vdW-DF2": 0.45, "RPBE": 0.39}, {"member": "Ga(CH₃)₃(g) → Ga(CH₃)₂* + CH₃*", "r²SCAN+rVV10": 0.15, "HSE06-D3(BJ)": 0.16, "rev-vdW-DF2": 0.21, "RPBE": 0.25, "ωB97M-V": 0.18}, {"member": "Ga(C₂H₅)₃(g) → Ga(C₂H₅)₂* + C₂H₅*", "note": "In its lowest product a fragment is also bonded to a further atom of the surface, and other members may have missed such a form.", "r²SCAN+rVV10": 0.11, "HSE06-D3(BJ)": 0.12, "rev-vdW-DF2": 0.16, "RPBE": 0.18, "ωB97M-V": 0.17}, {"member": "GaCl₃(g) → GaCl₂* + Cl*", "note": "Its own record lists a doubt. Its reaction energy is for the product in which GaCl₂ goes to the In atom and Cl to the P atom, and its other values are for a path on which GaCl₂ goes to the P atom and Cl to the In atom.", "r²SCAN+rVV10": 0.13, "HSE06-D3(BJ)": 0.11, "rev-vdW-DF2": 0.11, "RPBE": 0.2, "ωB97M-V": 0.2}, {"member": "H₂O(g) → OH* + H*", "r²SCAN+rVV10": 1.1, "HSE06-D3(BJ)": 1.21, "rev-vdW-DF2": 1.06, "RPBE": 1.09, "ωB97M-V": 1.3}, {"member": "H₂S(g) → SH* + H*", "r²SCAN+rVV10": 0.44, "HSE06-D3(BJ)": 0.49, "rev-vdW-DF2": 0.44, "RPBE": 0.48, "ωB97M-V": 0.76}, {"member": "In(CH₃)₃(g) → In(CH₃)₂* + CH₃*", "note": "A path with no barrier was found."}, {"member": "PH₂C(CH₃)₃(g) → PHC(CH₃)₃* + H*", "r²SCAN+rVV10": 1.11, "HSE06-D3(BJ)": 1.16, "rev-vdW-DF2": 1.09, "RPBE": 1.08, "ωB97M-V": 1.44}, {"member": "Sb(CH₃)₃(g) → Sb(CH₃)₂* + CH₃*", "note": "Its own record lists a doubt. Its reaction energy is for the product in which Sb(CH₃)₂ goes to the In atom and CH₃ to the P atom, and its other values are for a path on which Sb(CH₃)₂ goes to the P atom and CH₃ to the In atom.", "r²SCAN+rVV10": 1.73, "HSE06-D3(BJ)": 1.82, "rev-vdW-DF2": 1.63, "RPBE": 1.89}, {"member": "SiH₄(g) → SiH₃* + H*", "note": "Its reaction energy is for the product in which SiH₃ goes to the In atom and H to the P atom, and its other values are for a path on which SiH₃ goes to the P atom and H to the In atom.", "r²SCAN+rVV10": 1.01, "HSE06-D3(BJ)": 0.97, "rev-vdW-DF2": 1.05, "RPBE": 1.16, "ωB97M-V": 1.21}, {"member": "Si₂H₆(g) → SiH₃* + SiH₃*", "r²SCAN+rVV10": 1.34, "HSE06-D3(BJ)": 1.31, "rev-vdW-DF2": 1.34, "RPBE": 1.51, "ωB97M-V": 1.58}, {"member": "Zn(CH₃)₂(g) → ZnCH₃* + CH₃*", "r²SCAN+rVV10": 0.04, "HSE06-D3(BJ)": 0.06, "rev-vdW-DF2": 0.19, "RPBE": 0.19, "ωB97M-V": 0.11}, {"member": "Zn(C₂H₅)₂(g) → ZnC₂H₅* + C₂H₅*", "r²SCAN+rVV10": 0.1, "HSE06-D3(BJ)": 0.11, "rev-vdW-DF2": 0.2, "RPBE": 0.25, "ωB97M-V": 0.17}], "agreement": {"margin": 0.03, "all methods but RPBE": {"on_each_member's_sign": {"agree": 15, "disagree": 0}, "on_each_pair's_order": {"agree": 88, "disagree": 4, "too_close_to_tell": 13}}, "all methods": {"on_each_member's_sign": {"agree": 15, "disagree": 0}, "on_each_pair's_order": {"agree": 84, "disagree": 7, "too_close_to_tell": 14}}, "HSE06-D3(BJ) against r²SCAN+rVV10": {"on_each_member's_sign": {"agree": 15, "disagree": 0}, "on_each_pair's_order": {"agree": 98, "disagree": 1, "too_close_to_tell": 6}, "mean_difference": 0.0687, "mean_absolute_difference_as_percent_of_the_mean_size": 12.4, "mean_absolute_difference_in_changes_between_members_as_percent_of_their_mean_size": 18.9}, "rev-vdW-DF2 against r²SCAN+rVV10": {"on_each_member's_sign": {"agree": 15, "disagree": 0}, "on_each_pair's_order": {"agree": 93, "disagree": 1, "too_close_to_tell": 11}, "mean_difference": 0.00867, "mean_absolute_difference_as_percent_of_the_mean_size": 6.8, "mean_absolute_difference_in_changes_between_members_as_percent_of_their_mean_size": 11.1}, "ωB97M-V against r²SCAN+rVV10": {"on_each_member's_sign": {"agree": 12, "disagree": 0}, "on_each_pair's_order": {"agree": 56, "disagree": 1, "too_close_to_tell": 9}, "mean_difference": 0.191, "mean_absolute_difference_as_percent_of_the_mean_size": 31.4, "mean_absolute_difference_in_changes_between_members_as_percent_of_their_mean_size": 26.0}, "RPBE against r²SCAN+rVV10": {"on_each_member's_sign": {"agree": 15, "disagree": 0}, "on_each_pair's_order": {"agree": 91, "disagree": 3, "too_close_to_tell": 11}, "mean_difference": 0.0647, "mean_absolute_difference_as_percent_of_the_mean_size": 13.0, "mean_absolute_difference_in_changes_between_members_as_percent_of_their_mean_size": 15.5}}}, {"quantity": "the largest rise on the whole way from the reactants to the products, any desorption included, in eV", "methods_and_checks": ["Plane-wave PAW DFT on slabs in the DFT code, with no zero-point terms. A learned potential proposed the structures, r²SCAN+rVV10 converged them, and any other method is a single point on those. This sort of step missed our check against measurements. Against 3 measured activation energies of hydrides' and HCl's sticking on Si(001) and Ge(001), with zero-point terms added and the lowest of our mechanisms for each, r²SCAN+rVV10 was off by 0.33 eV on average (98% of their mean size), and too low in each. On the same structures the error was 0.26 eV (77%) in HSE06-D3(BJ), 0.21 eV (62%) in rev-vdW-DF2, 0.19 eV (57%) in RPBE. An apparent activation energy of sticking is only a rough measure of the saddle's energy from the gas. RPBE has no dispersion term, so can put a state that dispersion binds, as it does a large adsorbed molecule, far too high. The methods' agreement is therefore also counted without it."], "members": [{"member": "Al(CH₃)₃(g) → Al(CH₃)₂* + CH₃*", "note": "Its value was withheld."}, {"member": "AsH₂C(CH₃)₃(g) → AsHC(CH₃)₃* + H*", "r²SCAN+rVV10": 0.91, "HSE06-D3(BJ)": 0.97, "rev-vdW-DF2": 0.89, "RPBE": 0.9, "ωB97M-V": 1.27}, {"member": "AsH₃(g) → AsH₂* + H*", "r²SCAN+rVV10": 0.85, "HSE06-D3(BJ)": 0.88, "rev-vdW-DF2": 0.84, "RPBE": 0.91, "ωB97M-V": 1.19}, {"member": "CBr₄(g) → CBr₃* + Br*", "note": "Its own record lists a doubt.", "r²SCAN+rVV10": 0.29, "HSE06-D3(BJ)": 0.62, "rev-vdW-DF2": 0.26, "RPBE": 0.51}, {"member": "CCl₄(g) → CCl₃* + Cl*", "note": "Its own record lists a doubt. One of its states has partly filled levels, and so no true spin state.", "r²SCAN+rVV10": 0.48, "HSE06-D3(BJ)": 0.83, "rev-vdW-DF2": 0.45, "RPBE": 0.61}, {"member": "Ga(CH₃)₃(g) → Ga(CH₃)₂* + CH₃*", "r²SCAN+rVV10": 0.15, "HSE06-D3(BJ)": 0.16, "rev-vdW-DF2": 0.21, "RPBE": 0.46, "ωB97M-V": 0.18}, {"member": "Ga(C₂H₅)₃(g) → Ga(C₂H₅)₂* + C₂H₅*", "note": "In its lowest product a fragment is also bonded to a further atom of the surface, and other members may have missed such a form.", "r²SCAN+rVV10": 0.11, "HSE06-D3(BJ)": 0.12, "rev-vdW-DF2": 0.16, "RPBE": 0.57, "ωB97M-V": 0.17}, {"member": "GaCl₃(g) → GaCl₂* + Cl*", "note": "Its own record lists a doubt. Its reaction energy is for the product in which GaCl₂ goes to the In atom and Cl to the P atom, and its other values are for a path on which GaCl₂ goes to the P atom and Cl to the In atom.", "r²SCAN+rVV10": 0.13, "HSE06-D3(BJ)": 0.11, "rev-vdW-DF2": 0.11, "RPBE": 0.2, "ωB97M-V": 0.2}, {"member": "H₂O(g) → OH* + H*", "r²SCAN+rVV10": 1.1, "HSE06-D3(BJ)": 1.21, "rev-vdW-DF2": 1.06, "RPBE": 1.09, "ωB97M-V": 1.3}, {"member": "H₂S(g) → SH* + H*", "r²SCAN+rVV10": 0.44, "HSE06-D3(BJ)": 0.49, "rev-vdW-DF2": 0.44, "RPBE": 0.48, "ωB97M-V": 0.76}, {"member": "In(CH₃)₃(g) → In(CH₃)₂* + CH₃*", "note": "A path with no barrier was found. The rise from the adsorbed complex is unknown."}, {"member": "PH₂C(CH₃)₃(g) → PHC(CH₃)₃* + H*", "r²SCAN+rVV10": 1.11, "HSE06-D3(BJ)": 1.16, "rev-vdW-DF2": 1.09, "RPBE": 1.08, "ωB97M-V": 1.44}, {"member": "Sb(CH₃)₃(g) → Sb(CH₃)₂* + CH₃*", "note": "Its own record lists a doubt. Its reaction energy is for the product in which Sb(CH₃)₂ goes to the In atom and CH₃ to the P atom, and its other values are for a path on which Sb(CH₃)₂ goes to the P atom and CH₃ to the In atom.", "r²SCAN+rVV10": 1.73, "HSE06-D3(BJ)": 1.82, "rev-vdW-DF2": 1.63, "RPBE": 1.89}, {"member": "SiH₄(g) → SiH₃* + H*", "note": "Its reaction energy is for the product in which SiH₃ goes to the In atom and H to the P atom, and its other values are for a path on which SiH₃ goes to the P atom and H to the In atom.", "r²SCAN+rVV10": 1.01, "HSE06-D3(BJ)": 0.97, "rev-vdW-DF2": 1.05, "RPBE": 1.27, "ωB97M-V": 1.21}, {"member": "Si₂H₆(g) → SiH₃* + SiH₃*", "r²SCAN+rVV10": 1.34, "HSE06-D3(BJ)": 1.31, "rev-vdW-DF2": 1.34, "RPBE": 1.74, "ωB97M-V": 1.58}, {"member": "Zn(CH₃)₂(g) → ZnCH₃* + CH₃*", "r²SCAN+rVV10": 0.04, "HSE06-D3(BJ)": 0.06, "rev-vdW-DF2": 0.19, "RPBE": 0.43, "ωB97M-V": 0.11}, {"member": "Zn(C₂H₅)₂(g) → ZnC₂H₅* + C₂H₅*", "r²SCAN+rVV10": 0.1, "HSE06-D3(BJ)": 0.11, "rev-vdW-DF2": 0.2, "RPBE": 0.64, "ωB97M-V": 0.17}], "agreement": {"margin": 0.03, "all methods but RPBE": {"on_each_member's_sign": {"agree": 15, "disagree": 0}, "on_each_pair's_order": {"agree": 88, "disagree": 4, "too_close_to_tell": 13}}, "all methods": {"on_each_member's_sign": {"agree": 15, "disagree": 0}, "on_each_pair's_order": {"agree": 80, "disagree": 12, "too_close_to_tell": 13}}, "HSE06-D3(BJ) against r²SCAN+rVV10": {"on_each_member's_sign": {"agree": 15, "disagree": 0}, "on_each_pair's_order": {"agree": 98, "disagree": 1, "too_close_to_tell": 6}, "mean_difference": 0.0687, "mean_absolute_difference_as_percent_of_the_mean_size": 12.4, "mean_absolute_difference_in_changes_between_members_as_percent_of_their_mean_size": 18.9}, "rev-vdW-DF2 against r²SCAN+rVV10": {"on_each_member's_sign": {"agree": 15, "disagree": 0}, "on_each_pair's_order": {"agree": 93, "disagree": 1, "too_close_to_tell": 11}, "mean_difference": 0.00867, "mean_absolute_difference_as_percent_of_the_mean_size": 6.8, "mean_absolute_difference_in_changes_between_members_as_percent_of_their_mean_size": 11.1}, "ωB97M-V against r²SCAN+rVV10": {"on_each_member's_sign": {"agree": 12, "disagree": 0}, "on_each_pair's_order": {"agree": 56, "disagree": 1, "too_close_to_tell": 9}, "mean_difference": 0.191, "mean_absolute_difference_as_percent_of_the_mean_size": 31.4, "mean_absolute_difference_in_changes_between_members_as_percent_of_their_mean_size": 26.0}, "RPBE against r²SCAN+rVV10": {"on_each_member's_sign": {"agree": 15, "disagree": 0}, "on_each_pair's_order": {"agree": 86, "disagree": 9, "too_close_to_tell": 10}, "mean_difference": 0.199, "mean_absolute_difference_as_percent_of_the_mean_size": 31.6, "mean_absolute_difference_in_changes_between_members_as_percent_of_their_mean_size": 35.5}}}, {"quantity": "the saddle's energy from the gas, in eV", "methods_and_checks": ["Plane-wave PAW DFT on slabs in the DFT code, with no zero-point terms. A learned potential proposed the structures, r²SCAN+rVV10 converged them, and any other method is a single point on those. This sort of step missed our check against measurements. Against 3 measured activation energies of hydrides' and HCl's sticking on Si(001) and Ge(001), with zero-point terms added and the lowest of our mechanisms for each, r²SCAN+rVV10 was off by 0.33 eV on average (98% of their mean size), and too low in each. On the same structures the error was 0.26 eV (77%) in HSE06-D3(BJ), 0.21 eV (62%) in rev-vdW-DF2, 0.19 eV (57%) in RPBE. An apparent activation energy of sticking is only a rough measure of the saddle's energy from the gas. RPBE has no dispersion term, so can put a state that dispersion binds, as it does a large adsorbed molecule, far too high. The methods' agreement is therefore also counted without it."], "members": [{"member": "Al(CH₃)₃(g) → Al(CH₃)₂* + CH₃*", "note": "Its value was withheld."}, {"member": "AsH₂C(CH₃)₃(g) → AsHC(CH₃)₃* + H*", "r²SCAN+rVV10": 0.19, "HSE06-D3(BJ)": 0.08, "rev-vdW-DF2": 0.3, "RPBE": 0.91, "ωB97M-V": 0.52}, {"member": "AsH₃(g) → AsH₂* + H*", "r²SCAN+rVV10": 0.47, "HSE06-D3(BJ)": 0.38, "rev-vdW-DF2": 0.54, "RPBE": 0.93, "ωB97M-V": 0.8}, {"member": "CBr₄(g) → CBr₃* + Br*", "note": "Its own record lists a doubt.", "r²SCAN+rVV10": -0.32, "HSE06-D3(BJ)": -0.11, "rev-vdW-DF2": -0.24, "RPBE": 0.51}, {"member": "CCl₄(g) → CCl₃* + Cl*", "note": "Its own record lists a doubt. One of its states has partly filled levels, and so no true spin state.", "r²SCAN+rVV10": 0.0, "HSE06-D3(BJ)": 0.26, "rev-vdW-DF2": 0.05, "RPBE": 0.61}, {"member": "Ga(CH₃)₃(g) → Ga(CH₃)₂* + CH₃*", "r²SCAN+rVV10": -0.69, "HSE06-D3(BJ)": -0.78, "rev-vdW-DF2": -0.42, "RPBE": 0.46, "ωB97M-V": -0.67}, {"member": "Ga(C₂H₅)₃(g) → Ga(C₂H₅)₂* + C₂H₅*", "note": "In its lowest product a fragment is also bonded to a further atom of the surface, and other members may have missed such a form.", "r²SCAN+rVV10": -0.9, "HSE06-D3(BJ)": -1.03, "rev-vdW-DF2": -0.63, "RPBE": 0.57, "ωB97M-V": -0.88}, {"member": "GaCl₃(g) → GaCl₂* + Cl*", "note": "Its own record lists a doubt. Its reaction energy is for the product in which GaCl₂ goes to the In atom and Cl to the P atom, and its other values are for a path on which GaCl₂ goes to the P atom and Cl to the In atom.", "r²SCAN+rVV10": -2.06, "HSE06-D3(BJ)": -2.25, "rev-vdW-DF2": -1.76, "RPBE": -0.8, "ωB97M-V": -2.0}, {"member": "H₂O(g) → OH* + H*", "r²SCAN+rVV10": 0.54, "HSE06-D3(BJ)": 0.72, "rev-vdW-DF2": 0.63, "RPBE": 0.93, "ωB97M-V": 0.77}, {"member": "H₂S(g) → SH* + H*", "r²SCAN+rVV10": -0.01, "HSE06-D3(BJ)": 0.01, "rev-vdW-DF2": 0.08, "RPBE": 0.43, "ωB97M-V": 0.32}, {"member": "In(CH₃)₃(g) → In(CH₃)₂* + CH₃*", "note": "A path with no barrier was found."}, {"member": "PH₂C(CH₃)₃(g) → PHC(CH₃)₃* + H*", "r²SCAN+rVV10": 0.27, "HSE06-D3(BJ)": 0.18, "rev-vdW-DF2": 0.38, "RPBE": 1.0, "ωB97M-V": 0.6}, {"member": "Sb(CH₃)₃(g) → Sb(CH₃)₂* + CH₃*", "note": "Its own record lists a doubt. Its reaction energy is for the product in which Sb(CH₃)₂ goes to the In atom and CH₃ to the P atom, and its other values are for a path on which Sb(CH₃)₂ goes to the P atom and CH₃ to the In atom.", "r²SCAN+rVV10": 0.97, "HSE06-D3(BJ)": 0.86, "rev-vdW-DF2": 1.02, "RPBE": 1.84}, {"member": "SiH₄(g) → SiH₃* + H*", "note": "Its reaction energy is for the product in which SiH₃ goes to the In atom and H to the P atom, and its other values are for a path on which SiH₃ goes to the P atom and H to the In atom.", "r²SCAN+rVV10": 0.76, "HSE06-D3(BJ)": 0.65, "rev-vdW-DF2": 0.85, "RPBE": 1.27, "ωB97M-V": 0.93}, {"member": "Si₂H₆(g) → SiH₃* + SiH₃*", "r²SCAN+rVV10": 0.94, "HSE06-D3(BJ)": 0.74, "rev-vdW-DF2": 1.0, "RPBE": 1.74, "ωB97M-V": 1.08}, {"member": "Zn(CH₃)₂(g) → ZnCH₃* + CH₃*", "r²SCAN+rVV10": -0.51, "HSE06-D3(BJ)": -0.59, "rev-vdW-DF2": -0.2, "RPBE": 0.43, "ωB97M-V": -0.45}, {"member": "Zn(C₂H₅)₂(g) → ZnC₂H₅* + C₂H₅*", "r²SCAN+rVV10": -0.67, "HSE06-D3(BJ)": -0.78, "rev-vdW-DF2": -0.36, "RPBE": 0.64, "ωB97M-V": -0.6}], "agreement": {"margin": 0.03, "all methods but RPBE": {"on_each_member's_sign": {"agree": 13, "disagree": 0, "too_close_to_tell": 2}, "on_each_pair's_order": {"agree": 96, "disagree": 4, "too_close_to_tell": 5}}, "all methods": {"on_each_member's_sign": {"agree": 8, "disagree": 5, "too_close_to_tell": 2}, "on_each_pair's_order": {"agree": 80, "disagree": 14, "too_close_to_tell": 11}}, "HSE06-D3(BJ) against r²SCAN+rVV10": {"on_each_member's_sign": {"agree": 13, "disagree": 0, "too_close_to_tell": 2}, "on_each_pair's_order": {"agree": 98, "disagree": 3, "too_close_to_tell": 4}, "mean_difference": -0.0427, "mean_absolute_difference_as_percent_of_the_mean_size": 21.3, "mean_absolute_difference_in_changes_between_members_as_percent_of_their_mean_size": 16.1}, "rev-vdW-DF2 against r²SCAN+rVV10": {"on_each_member's_sign": {"agree": 13, "disagree": 0, "too_close_to_tell": 2}, "on_each_pair's_order": {"agree": 101, "disagree": 1, "too_close_to_tell": 3}, "mean_difference": 0.151, "mean_absolute_difference_as_percent_of_the_mean_size": 24.3, "mean_absolute_difference_in_changes_between_members_as_percent_of_their_mean_size": 12.4}, "ωB97M-V against r²SCAN+rVV10": {"on_each_member's_sign": {"agree": 11, "disagree": 0, "too_close_to_tell": 1}, "on_each_pair's_order": {"agree": 64, "disagree": 0, "too_close_to_tell": 2}, "mean_difference": 0.174, "mean_absolute_difference_as_percent_of_the_mean_size": 26.1, "mean_absolute_difference_in_changes_between_members_as_percent_of_their_mean_size": 15.4}, "RPBE against r²SCAN+rVV10": {"on_each_member's_sign": {"agree": 8, "disagree": 5, "too_close_to_tell": 2}, "on_each_pair's_order": {"agree": 85, "disagree": 10, "too_close_to_tell": 10}, "mean_difference": 0.833, "mean_absolute_difference_as_percent_of_the_mean_size": 134.3, "mean_absolute_difference_in_changes_between_members_as_percent_of_their_mean_size": 42.6}}}, {"quantity": "the adsorption energy, in eV", "methods_and_checks": ["Plane-wave PAW DFT on slabs in the DFT code, with no zero-point terms. A learned potential proposed the structures, r²SCAN+rVV10 converged them, and any other method is a single point on those. This sort of step missed our check against measurements. Against 3 measured activation energies of hydrides' and HCl's sticking on Si(001) and Ge(001), with zero-point terms added and the lowest of our mechanisms for each, r²SCAN+rVV10 was off by 0.33 eV on average (98% of their mean size), and too low in each. On the same structures the error was 0.26 eV (77%) in HSE06-D3(BJ), 0.21 eV (62%) in rev-vdW-DF2, 0.19 eV (57%) in RPBE. An apparent activation energy of sticking is only a rough measure of the saddle's energy from the gas. RPBE has no dispersion term, so can put a state that dispersion binds, as it does a large adsorbed molecule, far too high. The methods' agreement is therefore also counted without it."], "members": [{"member": "Al(CH₃)₃(g) → Al(CH₃)₂* + CH₃*", "note": "Its own record lists a doubt. In its lowest product a fragment is also bonded to a further atom of the surface, and other members may have missed such a form. Its reaction energy is for the product in which Al(CH₃)₂ goes to the P atom and CH₃ to the In atom, and its other values are for a path on which Al(CH₃)₂ goes to the In atom and CH₃ to the P atom.", "r²SCAN+rVV10": -1.07, "HSE06-D3(BJ)": -1.19, "rev-vdW-DF2": -0.8, "RPBE": 0.02, "ωB97M-V": -1.06}, {"member": "AsH₂C(CH₃)₃(g) → AsHC(CH₃)₃* + H*", "r²SCAN+rVV10": -0.72, "HSE06-D3(BJ)": -0.89, "rev-vdW-DF2": -0.59, "RPBE": 0.01, "ωB97M-V": -0.74}, {"member": "AsH₃(g) → AsH₂* + H*", "r²SCAN+rVV10": -0.39, "HSE06-D3(BJ)": -0.5, "rev-vdW-DF2": -0.3, "RPBE": 0.03, "ωB97M-V": -0.39}, {"member": "CBr₄(g) → CBr₃* + Br*", "note": "Its own record lists a doubt.", "r²SCAN+rVV10": -0.61, "HSE06-D3(BJ)": -0.73, "rev-vdW-DF2": -0.5, "RPBE": 0.23}, {"member": "CCl₄(g) → CCl₃* + Cl*", "note": "Its own record lists a doubt. One of its states has partly filled levels, and so no true spin state.", "r²SCAN+rVV10": -0.48, "HSE06-D3(BJ)": -0.56, "rev-vdW-DF2": -0.4, "RPBE": 0.22}, {"member": "Ga(CH₃)₃(g) → Ga(CH₃)₂* + CH₃*", "r²SCAN+rVV10": -0.83, "HSE06-D3(BJ)": -0.95, "rev-vdW-DF2": -0.62, "RPBE": 0.21, "ωB97M-V": -0.85}, {"member": "Ga(C₂H₅)₃(g) → Ga(C₂H₅)₂* + C₂H₅*", "note": "In its lowest product a fragment is also bonded to a further atom of the surface, and other members may have missed such a form.", "r²SCAN+rVV10": -1.01, "HSE06-D3(BJ)": -1.16, "rev-vdW-DF2": -0.8, "RPBE": 0.39, "ωB97M-V": -1.05}, {"member": "GaCl₃(g) → GaCl₂* + Cl*", "note": "Its own record lists a doubt. Its reaction energy is for the product in which GaCl₂ goes to the In atom and Cl to the P atom, and its other values are for a path on which GaCl₂ goes to the P atom and Cl to the In atom.", "r²SCAN+rVV10": -2.19, "HSE06-D3(BJ)": -2.36, "rev-vdW-DF2": -1.87, "RPBE": -1.0, "ωB97M-V": -2.2}, {"member": "H₂O(g) → OH* + H*", "r²SCAN+rVV10": -0.56, "HSE06-D3(BJ)": -0.49, "rev-vdW-DF2": -0.42, "RPBE": -0.16, "ωB97M-V": -0.53}, {"member": "H₂S(g) → SH* + H*", "r²SCAN+rVV10": -0.45, "HSE06-D3(BJ)": -0.49, "rev-vdW-DF2": -0.37, "RPBE": -0.05, "ωB97M-V": -0.43}, {"member": "In(CH₃)₃(g) → In(CH₃)₂* + CH₃*", "r²SCAN+rVV10": -0.99, "HSE06-D3(BJ)": -1.11, "rev-vdW-DF2": -0.74, "RPBE": 0.12, "ωB97M-V": -1.01}, {"member": "PH₂C(CH₃)₃(g) → PHC(CH₃)₃* + H*", "r²SCAN+rVV10": -0.84, "HSE06-D3(BJ)": -0.98, "rev-vdW-DF2": -0.71, "RPBE": -0.08, "ωB97M-V": -0.84}, {"member": "Sb(CH₃)₃(g) → Sb(CH₃)₂* + CH₃*", "note": "Its own record lists a doubt. Its reaction energy is for the product in which Sb(CH₃)₂ goes to the In atom and CH₃ to the P atom, and its other values are for a path on which Sb(CH₃)₂ goes to the P atom and CH₃ to the In atom.", "r²SCAN+rVV10": -0.75, "HSE06-D3(BJ)": -0.96, "rev-vdW-DF2": -0.61, "RPBE": -0.05}, {"member": "SiH₄(g) → SiH₃* + H*", "note": "Its reaction energy is for the product in which SiH₃ goes to the In atom and H to the P atom, and its other values are for a path on which SiH₃ goes to the P atom and H to the In atom.", "r²SCAN+rVV10": -0.24, "HSE06-D3(BJ)": -0.32, "rev-vdW-DF2": -0.2, "RPBE": 0.11, "ωB97M-V": -0.28}, {"member": "Si₂H₆(g) → SiH₃* + SiH₃*", "r²SCAN+rVV10": -0.4, "HSE06-D3(BJ)": -0.57, "rev-vdW-DF2": -0.34, "RPBE": 0.23, "ωB97M-V": -0.49}, {"member": "Zn(CH₃)₂(g) → ZnCH₃* + CH₃*", "r²SCAN+rVV10": -0.55, "HSE06-D3(BJ)": -0.65, "rev-vdW-DF2": -0.39, "RPBE": 0.24, "ωB97M-V": -0.55}, {"member": "Zn(C₂H₅)₂(g) → ZnC₂H₅* + C₂H₅*", "r²SCAN+rVV10": -0.77, "HSE06-D3(BJ)": -0.88, "rev-vdW-DF2": -0.56, "RPBE": 0.39, "ωB97M-V": -0.77}], "agreement": {"margin": 0.03, "all methods but RPBE": {"on_each_member's_sign": {"agree": 17, "disagree": 0}, "on_each_pair's_order": {"agree": 114, "disagree": 3, "too_close_to_tell": 19}}, "all methods": {"on_each_member's_sign": {"agree": 5, "disagree": 9, "too_close_to_tell": 3}, "on_each_pair's_order": {"agree": 53, "disagree": 58, "too_close_to_tell": 25}}, "HSE06-D3(BJ) against r²SCAN+rVV10": {"on_each_member's_sign": {"agree": 17, "disagree": 0}, "on_each_pair's_order": {"agree": 118, "disagree": 3, "too_close_to_tell": 15}, "mean_difference": -0.114, "mean_absolute_difference_as_percent_of_the_mean_size": 16.2, "mean_absolute_difference_in_changes_between_members_as_percent_of_their_mean_size": 15.1}, "rev-vdW-DF2 against r²SCAN+rVV10": {"on_each_member's_sign": {"agree": 17, "disagree": 0}, "on_each_pair's_order": {"agree": 120, "disagree": 0, "too_close_to_tell": 16}, "mean_difference": 0.155, "mean_absolute_difference_as_percent_of_the_mean_size": 20.5, "mean_absolute_difference_in_changes_between_members_as_percent_of_their_mean_size": 21.1}, "ωB97M-V against r²SCAN+rVV10": {"on_each_member's_sign": {"agree": 14, "disagree": 0}, "on_each_pair's_order": {"agree": 84, "disagree": 1, "too_close_to_tell": 6}, "mean_difference": -0.0129, "mean_absolute_difference_as_percent_of_the_mean_size": 2.7, "mean_absolute_difference_in_changes_between_members_as_percent_of_their_mean_size": 6.7}, "RPBE against r²SCAN+rVV10": {"on_each_member's_sign": {"agree": 5, "disagree": 9, "too_close_to_tell": 3}, "on_each_pair's_order": {"agree": 60, "disagree": 51, "too_close_to_tell": 25}, "mean_difference": 0.806, "mean_absolute_difference_as_percent_of_the_mean_size": 106.7, "mean_absolute_difference_in_changes_between_members_as_percent_of_their_mean_size": 85.0}}}, {"quantity": "the reaction energy, in eV", "methods_and_checks": ["Plane-wave PAW DFT on slabs in the DFT code, with no zero-point terms. A learned potential proposed the structures, r²SCAN+rVV10 converged them, and any other method is a single point on those. This sort of step missed our check against measurements. Against 3 measured activation energies of hydrides' and HCl's sticking on Si(001) and Ge(001), with zero-point terms added and the lowest of our mechanisms for each, r²SCAN+rVV10 was off by 0.33 eV on average (98% of their mean size), and too low in each. On the same structures the error was 0.26 eV (77%) in HSE06-D3(BJ), 0.21 eV (62%) in rev-vdW-DF2, 0.19 eV (57%) in RPBE. An apparent activation energy of sticking is only a rough measure of the saddle's energy from the gas. RPBE has no dispersion term, so can put a state that dispersion binds, as it does a large adsorbed molecule, far too high. The methods' agreement is therefore also counted without it."], "members": [{"member": "Al(CH₃)₃(g) → Al(CH₃)₂* + CH₃*", "note": "Its own record lists a doubt. In its lowest product a fragment is also bonded to a further atom of the surface, and other members may have missed such a form. Its reaction energy is for the product in which Al(CH₃)₂ goes to the P atom and CH₃ to the In atom, and its other values are for a path on which Al(CH₃)₂ goes to the In atom and CH₃ to the P atom.", "r²SCAN+rVV10": -1.53, "HSE06-D3(BJ)": -1.76, "rev-vdW-DF2": -1.24, "RPBE": -0.46, "ωB97M-V": -1.5}, {"member": "AsH₂C(CH₃)₃(g) → AsHC(CH₃)₃* + H*", "r²SCAN+rVV10": -0.95, "HSE06-D3(BJ)": -1.14, "rev-vdW-DF2": -0.79, "RPBE": -0.21, "ωB97M-V": -0.99}, {"member": "AsH₃(g) → AsH₂* + H*", "r²SCAN+rVV10": -0.86, "HSE06-D3(BJ)": -1.0, "rev-vdW-DF2": -0.7, "RPBE": -0.45, "ωB97M-V": -0.86}, {"member": "CBr₄(g) → CBr₃* + Br*", "note": "Its own record lists a doubt.", "r²SCAN+rVV10": -1.35, "HSE06-D3(BJ)": -1.52, "rev-vdW-DF2": -1.13, "RPBE": -0.05}, {"member": "CCl₄(g) → CCl₃* + Cl*", "note": "Its own record lists a doubt. One of its states has partly filled levels, and so no true spin state.", "r²SCAN+rVV10": -1.15, "HSE06-D3(BJ)": -1.22, "rev-vdW-DF2": -0.95, "RPBE": 0.01}, {"member": "Ga(CH₃)₃(g) → Ga(CH₃)₂* + CH₃*", "r²SCAN+rVV10": -1.35, "HSE06-D3(BJ)": -1.53, "rev-vdW-DF2": -1.06, "RPBE": -0.22, "ωB97M-V": -1.29}, {"member": "Ga(C₂H₅)₃(g) → Ga(C₂H₅)₂* + C₂H₅*", "note": "In its lowest product a fragment is also bonded to a further atom of the surface, and other members may have missed such a form.", "r²SCAN+rVV10": -1.7, "HSE06-D3(BJ)": -1.9, "rev-vdW-DF2": -1.36, "RPBE": -0.09, "ωB97M-V": -1.64}, {"member": "GaCl₃(g) → GaCl₂* + Cl*", "note": "Its own record says why its value may be off, so it's left out here."}, {"member": "H₂O(g) → OH* + H*", "r²SCAN+rVV10": -0.33, "HSE06-D3(BJ)": -0.25, "rev-vdW-DF2": -0.16, "RPBE": 0.03, "ωB97M-V": -0.3}, {"member": "H₂S(g) → SH* + H*", "r²SCAN+rVV10": -1.02, "HSE06-D3(BJ)": -1.08, "rev-vdW-DF2": -0.83, "RPBE": -0.6, "ωB97M-V": -1.01}, {"member": "In(CH₃)₃(g) → In(CH₃)₂* + CH₃*", "r²SCAN+rVV10": -1.77, "HSE06-D3(BJ)": -1.96, "rev-vdW-DF2": -1.41, "RPBE": -0.51, "ωB97M-V": -1.73}, {"member": "PH₂C(CH₃)₃(g) → PHC(CH₃)₃* + H*", "r²SCAN+rVV10": -0.71, "HSE06-D3(BJ)": -0.86, "rev-vdW-DF2": -0.55, "RPBE": 0.02, "ωB97M-V": -0.74}, {"member": "Sb(CH₃)₃(g) → Sb(CH₃)₂* + CH₃*", "note": "Its own record lists a doubt. Its reaction energy is for the product in which Sb(CH₃)₂ goes to the In atom and CH₃ to the P atom, and its other values are for a path on which Sb(CH₃)₂ goes to the P atom and CH₃ to the In atom.", "r²SCAN+rVV10": -0.72, "HSE06-D3(BJ)": -0.98, "rev-vdW-DF2": -0.56, "RPBE": 0.29}, {"member": "SiH₄(g) → SiH₃* + H*", "note": "Its reaction energy is for the product in which SiH₃ goes to the In atom and H to the P atom, and its other values are for a path on which SiH₃ goes to the P atom and H to the In atom.", "r²SCAN+rVV10": -0.43, "HSE06-D3(BJ)": -0.57, "rev-vdW-DF2": -0.29, "RPBE": -0.08, "ωB97M-V": -0.44}, {"member": "Si₂H₆(g) → SiH₃* + SiH₃*", "r²SCAN+rVV10": -0.59, "HSE06-D3(BJ)": -0.83, "rev-vdW-DF2": -0.43, "RPBE": 0.22, "ωB97M-V": -0.68}, {"member": "Zn(CH₃)₂(g) → ZnCH₃* + CH₃*", "r²SCAN+rVV10": -1.88, "HSE06-D3(BJ)": -2.04, "rev-vdW-DF2": -1.45, "RPBE": -0.88, "ωB97M-V": -1.72}, {"member": "Zn(C₂H₅)₂(g) → ZnC₂H₅* + C₂H₅*", "r²SCAN+rVV10": -2.18, "HSE06-D3(BJ)": -2.36, "rev-vdW-DF2": -1.72, "RPBE": -0.81, "ωB97M-V": -2.04}], "agreement": {"margin": 0.03, "all methods but RPBE": {"on_each_member's_sign": {"agree": 16, "disagree": 0}, "on_each_pair's_order": {"agree": 114, "disagree": 1, "too_close_to_tell": 5}}, "all methods": {"on_each_member's_sign": {"agree": 11, "disagree": 2, "too_close_to_tell": 3}, "on_each_pair's_order": {"agree": 83, "disagree": 27, "too_close_to_tell": 10}}, "HSE06-D3(BJ) against r²SCAN+rVV10": {"on_each_member's_sign": {"agree": 16, "disagree": 0}, "on_each_pair's_order": {"agree": 115, "disagree": 1, "too_close_to_tell": 4}, "mean_difference": -0.155, "mean_absolute_difference_as_percent_of_the_mean_size": 14.3, "mean_absolute_difference_in_changes_between_members_as_percent_of_their_mean_size": 13.3}, "rev-vdW-DF2 against r²SCAN+rVV10": {"on_each_member's_sign": {"agree": 16, "disagree": 0}, "on_each_pair's_order": {"agree": 118, "disagree": 0, "too_close_to_tell": 2}, "mean_difference": 0.243, "mean_absolute_difference_as_percent_of_the_mean_size": 21.0, "mean_absolute_difference_in_changes_between_members_as_percent_of_their_mean_size": 17.8}, "ωB97M-V against r²SCAN+rVV10": {"on_each_member's_sign": {"agree": 13, "disagree": 0}, "on_each_pair's_order": {"agree": 76, "disagree": 0, "too_close_to_tell": 2}, "mean_difference": 0.0277, "mean_absolute_difference_as_percent_of_the_mean_size": 4.6, "mean_absolute_difference_in_changes_between_members_as_percent_of_their_mean_size": 11.1}, "RPBE against r²SCAN+rVV10": {"on_each_member's_sign": {"agree": 11, "disagree": 2, "too_close_to_tell": 3}, "on_each_pair's_order": {"agree": 87, "disagree": 24, "too_close_to_tell": 9}, "mean_difference": 0.921, "mean_absolute_difference_as_percent_of_the_mean_size": 79.5, "mean_absolute_difference_in_changes_between_members_as_percent_of_their_mean_size": 70.7}}}]}